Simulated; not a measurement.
{"formula": "Ca8Mg2Zn", "space_group": "C2/m", "property": "optical response and colour of a metal", "method": {"name": "r²SCAN", "program": "dft", "known_error": "In our tests on 21 metals, its reflectance near 633 nm missed the measured one by 4 percentage points in the median, but by 19 to 28 in copper, TiN and AuAl₂, and in an earlier test by 38 in VN."}, "notes": ["The spectrum is that of independent particles, without local fields or spin–orbit coupling. The free electrons' damping isn't calculated, but taken as 0.1 eV. The transitions between bands are smeared by 0.1 eV, and their lifetimes, which would smooth peaks and dips, are left out.", "A reflectance is a flat surface's at normal incidence, and the colour is that of its mirror reflection in daylight. They and ε are means over polarisations. The film is free-standing and has that mean ε, and the sunlight is AM1.5G. The sphere is far smaller than the wavelength, and a value for a range is a mean over photon energy.", "The lowest plasmon is taken as the first energy at which ε₁ rises through zero with an ε₂ under 2, or under 5 if that zero is sharp. The strongest peak of energy loss can lie far higher. Over 8 eV ε₁ often grazes zero, so the plasmon can be many eV wide, and another zero could have counted. Its energy hasn't been tested against measurement."], "structure": {"cell": {"a": 19.172, "b": 5.725, "c": 7.462, "beta": 108.29}, "sites": [["Ca", "4i", 0.0947, 0, 0.4301], ["Ca", "4i", 0.1513, 0, 0.955], ["Ca", "4i", 0.2978, 0, 0.7168], ["Ca", "4i", 0.4824, 0, 0.2179], ["Mg", "4i", 0.3186, 0, 0.2887], ["Zn", "2a", 0, 0, 0]], "relaxed_in": "r²SCAN", "starting_structure": "a calculated one from the Alexandria database"}, "values": {"unscreened_plasma_energy_of_free_electrons_eV": 3.06, "least_unscreened_plasma_energy_over_polarisations_eV": 2.95, "polarisation_of_plasmon_and_onset": "none, as they are those of the mean ε", "lowest_plasmon_eV": 9.27, "interband_onset_eV": null, "reflectance_percent": {"450 nm": 55, "550 nm": 63, "633 nm": 72, "650 nm": 72}, "permittivity_at_633_nm": {"ε1": -8.4, "ε2": 5.5}, "interband_ε2": {"0.5 eV": 79, "0.75 eV": 36, "1 eV": 23, "1.25 eV": 15, "1.5 eV": 8.6, "2 eV": 5.1, "3 eV": 3.4, "5 eV": 2.6}, "plasmonic_quality_−ε1/ε2_at_633_nm": 1.5, "colour_CIELAB": {"L*": 84, "a*": 3, "b*": 9, "C*": 9}, "sunlight_absorbed_by_an_opaque_piece_percent": 29, "daylight_through_a_10_nm_film_percent": 57, "width_of_hyperbolic_range_eV": 0.0, "absorption_of_a_small_sphere_in_water_um2_per_um3": {"400 to 700 nm": 57, "700 to 1350 nm": 5.6}, "mean_interband_ε2_from_800_to_2500_nm": 28}, "ground_state": {"method": "r²SCAN", "program": "dft", "energy_above_hull_meV_per_atom": 42, "magnetic_order": "none"}, "notes_on_the_results": {"notes": ["The free electrons' plasma energy is 3.06 eV (3.2 at 20° from a, 3.0 at 38° from c and 3.0 along b). The mean ε₁ first rises through zero at 4.79 eV, but with an ε₂ of 2.3 that is too damped to count as a plasmon. With such a loss a zero counts only if its width is under a fifth of its energy, and this one's width is 2.90 eV. The lowest zero that is sharp, or has little loss, is the plasmon at 9.27 eV.", "Up to 8 eV, the mean ε₂ of the transitions between bands has a local peak of 3.8 at 5.4 eV. It is already over 1 at 0.3 eV, the lowest energy that is looked at, so no onset is given. A clear window, in which it stays under 1 just above the plasmon, is looked for only where the plasmon lies under 5 eV.", "At 633 nm, depending on the polarisation, the reflectance runs from 69 to 76%, a contrast of 7 points.", "Between 0.5 and 5 eV, a small sphere of it in water absorbs with its most prominent peak at 3.20 eV, where its cross-section for each volume is 98 μm² per μm³ and ε is −2.4 + 2.9i for the polarisation that absorbs most. The sphere's plasmon needs ε₁ near −3.5 and a small ε₂.", "From 4.77 eV to 4.89 eV, ε₁ is negative for one polarisation and positive for another, and that is the widest of several such stretches. But to count as hyperbolic it has to be larger in size than ε₂ in both, and no such range is 0.05 eV wide. Within that stretch it comes nearest at 4.79 eV, where ε is −0.04 + 2.4i at 40° from c and 0.04 + 2.3i at 22° from a."]}, "run_times": {"this_property": ["r²SCAN single point with independent-particle optics (11 atoms, 200 k-points, 100-point k-mesh for the optics, 201 bands, k·p interpolation between the k-points): 51 s on 16 vCPUs (AMD EPYC)."]}}